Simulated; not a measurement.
{"property": "local vibrational modes of a defect", "host": "bulk hexagonal BN", "formula": "BN", "defect": "B on a site of N paired with an interstitial H", "symbol": "B_N–H_i", "charge": "+1", "space_group_of_the_host": "P6_3/mmc", "series": ["Local modes of an interstitial H paired with another defect, in bulk hexagonal BN", "Local modes of B_N–H_i in bulk hexagonal BN, by charge", "Local modes of B_N–H_i(+1) across hosts"], "method": "Every value is calculated by DFT, and not measured, in the plane-wave PAW program VASP 6.6.1, and is in the meta-GGA r²SCAN unless it's under another method's name. The cell has 168 sites, on the measured lattice (Wyckoff, Crystal Structures, volume 1, 1963), with one mean-value k-point, a cutoff of 500 eV and the PAW files B_GW, H_GW and N_GW_new. Its charge has a uniform background, and its forces no correction for that. Each run began with a rough one in PBEsol, from neutral atoms, whose mismatch in charge can set off a BRMIX warning there. The form and spin that it starts from were the lowest at this charge in HSE06, in a search of many sites, shapes and spins in our DFT code, on an earlier build, in which this charge is stable for some Fermi levels. That leaves out states whose carrier spreads into the host's bands. Such a search misses a lower form in about 4% of cases. r²SCAN relaxed that start, and moved each light atom (H#1 and B#2) by ±0.02 Å along three axes. The other force constants began as the perfect supercell's in r²SCAN, with guessed springs for new bonds. Those that a local mode needs were then calculated, by further moves along it, until at least 95% of it lay along calculated moves. That analysis is by our own code. To compare methods, r²SCAN, the screened hybrid HSE06 and the GGAs PBEsol and RPBE were each set to relax the defect in a cell of 96 sites with one k-point, and to move it there along the highest of those modes, up to three (only the highest of a degenerate set), allowing for a small change in their shape. All keep that one lattice. Each method's own would change its values. A stretch's anharmonic levels solve Schrödinger's equation on r²SCAN's curve along that mode alone. That leaves out its coupling to bends, rotation and the neighbours' own motion, which matters most for H between two atoms or in a strong hydrogen bond. There is no dispersion term, spin–orbit coupling, temperature or zero-point expansion of the lattice.", "lab_check": "For modes of H, r²SCAN passed a check against 43 measured lines, mostly stretches, in Si, Ge, III–V and II–VI compounds and oxides. Taking the anharmonic fundamental where one is given, it was 3.3% off on average and 12% at worst, and its changes between defects in one host were 15% off, with the right sign in all 61 that were over 3%. Ten of those stretches have only a harmonic value, which was 5% too high on average. With the same anharmonic shifts, HSE06 was about 4% off (mostly too high), PBEsol 6% (mostly too low) and RPBE 3%. For modes of heavier atoms, r²SCAN passed a check against 45 measured lines in semiconductors, with none in an oxide. It found no mode for one. Its harmonic values of the rest were 2.0% off on average and 9% at worst, and its changes between defects in one host were 8% off, with the right sign in 269 of the 270 that were over 3%. HSE06 was about 2% off, and PBEsol and RPBE 3 to 4% too low. Over both H and heavier atoms, 45 isotope shifts were 4.6% off. Most of the measured lines were read in abstracts, reviews and tables, and no mode in a gap of the host's bands was among them.", "known_error": "Most defects' modes in such crystals differ by under 3% between this cell and a smaller one. But among those for which the smaller was given up, as here, they differed by up to 15%, and no cell larger than this one was tried. Harder PAW files at 950 eV changed 115 defects' modes by 0.5% on average and 7% at most. Moving every atom changed three defects' by at most 0.2%. A mode near a band's edge can count as local in one cell and not in another, and one can be missed if it's weakly localised, above all in a gap, or if it lies mostly on a displaced neighbour. Under 1,000 cm⁻¹ HSE06's values, which come from its forces, are now and then rough. ", "definitions": "A local mode here lies outside the perfect crystal's phonon bands (over 1% above their top, or in a gap and 2.5% clear of them), and has at least 30% of its kinetic energy on the light atoms and their neighbours. The defect's other atoms may have modes of their own, which are given apart, and only where they were calculated and lie over 2% above the bands. The point group is that of the atoms within about 3 Å of the defect, to 0.05 Å. Modes that it makes degenerate are given as one, at their mean, since the cell's shape and its k-points can split them, and can lower the point group too. Wavenumbers are harmonic unless they're called anharmonic, and are for each element's commonest isotope. Whether a mode shows in infrared absorption or Raman scattering isn't calculated. A light atom's force constants and own wavenumbers are with every other atom held, along its three principal axes, and aren't lines of a spectrum. Its quartiles are those of the wavenumbers among which its kinetic energy along that axis is shared once all atoms move. Inside the host's bands these are rough, since they rest mostly on the perfect crystal's force constants, and are no sharp lines. A small v is a vacancy.", "notes": ["A smaller cell, of 96 sites, was tried first and given up. A light atom's bond came out 0.5% off the search's.", "PBEsol has no values, as by our test it relaxed to another structure, or put the unpaired electrons elsewhere.", "RPBE has no values, as by our test it relaxed to another structure, or put the unpaired electrons elsewhere."], "structure_in_r²SCAN": {"shape": "One H lies between the sites, with 2 B at 1.27 to 1.30 Å. One B lies 0.55 Å from a 3-fold site of N, with 1 H at 1.27 Å and 3 B at 1.59 to 1.84 Å. Those two atoms are 1.27 Å apart.", "point_group": "Cs", "atoms_Å": {"H#1": "0.000 0.000 0.000", "B#2": "0.831 -0.487 -0.828", "B#3": "-0.764 0.426 -0.959", "B#4": "2.097 0.395 -1.234", "B#5": "0.694 -2.020 -1.247"}, "largest_force_left_eV/Å": 0.007}, "electrons_in_r²SCAN": {"net_spin_μB": 0, "least_gap_within_one_spin_at_the_k_point_eV": 1.26, "energies_of_other_net_spins_above_it_unrelaxed_with_96_sites_and_one_k_point_eV": {"2 μB": 1.08}}, "top_of_the_host's_phonon_bands_in_r²SCAN": "1541 cm⁻¹, from the force constants of a perfect cell of 168 sites. Those lack the long-range field of the longest longitudinal optical waves, which may lie higher, or in a gap. Without that field a gap among the optical bands can also close, and a mode in it then isn't listed.", "local_modes": [{"r²SCAN_wavenumber_cm⁻¹": 2118, "degeneracy": 1, "lies": "37% above the host's phonon bands", "motion": "It mainly stretches B#2–H#1.", "shares_of_its_kinetic_energy": {"H#1": 0.92, "B#2": 0.07}, "moves_for_a_longest_of_1": {"H#1": "-0.79 0.47 0.39", "B#2": "0.06 -0.03 -0.05"}, "changes_of_bonds_with_those_moves": {"H#1–B#2": 1.04, "H#1–B#3": -0.33}, "direction_of_H#1's_move": "67° from the c axis", "isotopes_in_r²SCAN": [{"change": "D in place of H at H#1", "wavenumber_cm⁻¹": 1583, "shift_cm⁻¹": -535.3, "ratio_of_H's_to_D's": 1.338}, {"change": "¹⁰B in place of ¹¹B at B#2", "wavenumber_cm⁻¹": 2126, "shift_cm⁻¹": 7.7}], "anharmonic_in_r²SCAN": {"fundamental_cm⁻¹": 2040, "change_from_the_harmonic_%": -3.7, "first_overtone_cm⁻¹": 4003, "fundamental_with_D_cm⁻¹": 1539, "ratio_of_H's_to_D's": 1.325, "change_in_B#2–H#1_in_Å_and_energy_in_eV": ["-0.317 1.440", "-0.159 0.274", "0.000 0.000", "0.159 0.167", "0.317 0.531", "0.476 0.964"], "notes": ["Of the terms that are left out, the neighbours' giving way to its mean pull would by itself lower it by roughly 3%."]}, "by_method_with_96_sites_and_one_k_point_cm⁻¹": {"r²SCAN": 2138, "HSE06": 2172}, "methods'_range_as_%_of_their_mean": 1.6}, {"r²SCAN_wavenumber_cm⁻¹": 1920, "degeneracy": 1, "lies": "25% above the host's phonon bands", "motion": "It mainly stretches B#3–H#1.", "shares_of_its_kinetic_energy": {"H#1": 0.93, "B#3": 0.06}, "moves_for_a_longest_of_1": {"H#1": "0.36 -0.20 0.91", "B#3": "-0.04 0.02 -0.06"}, "changes_of_bonds_with_those_moves": {"H#1–B#2": 0.31, "H#1–B#3": 1.03}, "direction_of_H#1's_move": "25° from the c axis", "isotopes_in_r²SCAN": [{"change": "D in place of H at H#1", "no_value": "It then mixes with other modes, or no longer counts as local."}, {"change": "¹⁰B in place of ¹¹B at B#3", "wavenumber_cm⁻¹": 1926, "shift_cm⁻¹": 5.7}], "by_method_with_96_sites_and_one_k_point_cm⁻¹": {"r²SCAN": 1910, "HSE06": 1967}, "methods'_range_as_%_of_their_mean": 2.9}], "light_atoms_in_r²SCAN": [{"atom": "H#1", "neighbours_Å": {"B#2": 1.27, "B#3": 1.298}, "angle_between_them_°": 92, "principal_axes": [{"axis": "0.82 -0.49 -0.30", "force_constant_eV/Å²": 15.5, "own_wavenumber_cm⁻¹": 2044, "quartiles_cm⁻¹": [2120, 2120, 2120]}, {"axis": "0.26 -0.14 0.95", "force_constant_eV/Å²": 12.8, "own_wavenumber_cm⁻¹": 1856, "quartiles_cm⁻¹": [1920, 1920, 1920]}, {"axis": "0.50 0.86 -0.01", "force_constant_eV/Å²": 1.86, "own_wavenumber_cm⁻¹": 708, "quartiles_cm⁻¹": [620, 740, 740]}], "harmonic_zero_point_energy_saved_by_D_meV": 81}, {"atom": "B#2", "neighbours_Å": {"H#1": 1.27, "B#4": 1.595, "B#5": 1.595, "B#3": 1.843}, "principal_axes": [{"axis": "0.52 0.86 0.00", "force_constant_eV/Å²": 42.6, "own_wavenumber_cm⁻¹": 1026, "quartiles_cm⁻¹": [580, 1040, 1330]}, {"axis": "0.78 -0.47 -0.40", "force_constant_eV/Å²": 34.1, "own_wavenumber_cm⁻¹": 918, "quartiles_cm⁻¹": [550, 770, 900]}, {"axis": "-0.35 0.21 -0.91", "force_constant_eV/Å²": 7.12, "own_wavenumber_cm⁻¹": 419, "quartiles_cm⁻¹": [170, 260, 490]}]}], "bonds_by_method_with_96_sites_and_one_k_point_Å": {"mean from H#1 to B#2 and B#3": {"r²SCAN": 1.284, "HSE06": 1.281}}, "host_crystal": {"primitive_cell_Å": ["2.5040 0.0000 0.0000", "-1.2520 2.1685 0.0000", "0.0000 0.0000 6.6610"], "supercell_matrices": {"168 sites": [[-2, 3, -1], [-2, 3, 1], [5, 3, -1]], "96 sites": [[3, 0, 1], [-3, 0, 1], [-2, -4, -1]]}}, "run_times": ["r²SCAN relaxation, force constants and local modes, in VASP, in the small cell (97 atoms): 1,220 s on 16 vCPUs (AMD EPYC).", "r²SCAN relaxation, force constants and local modes, in VASP, in the main cell (169 atoms): 2,654 s on 16 vCPUs (AMD EPYC).", "r²SCAN relaxation and displacements, in VASP, in the small cell (97 atoms): 546 s on 16 vCPUs (AMD EPYC).", "HSE06 relaxation and displacements, in VASP, in the small cell (97 atoms): 2,583 s on 16 vCPUs (AMD EPYC).", "PBEsol relaxation and displacements, in VASP, in the small cell (97 atoms): 819 s on 16 vCPUs (Intel Xeon).", "RPBE relaxation and displacements, in VASP, in the small cell (97 atoms): 1,039 s on 16 vCPUs (AMD EPYC).", "r²SCAN single point at another spin, in VASP, in the small cell (97 atoms): 114 s on 16 vCPUs (AMD EPYC)."]}